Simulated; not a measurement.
{"film": "amorphous In–Ga–Zn oxide (In:Ga:Zn = 10:1:1)", "defect": "none", "method": "Plane-wave PAW DFT in VASP 6.6.1, with the potentials In_d, Ga_d_GW, Zn, O and H, at 450 eV, in a periodic amorphous cell of about 72 metal atoms, made self-consistent at the one k-point (¼, ¼, ¼). Each run begins with a rough one in PBEsol, which in a charged cell gives a BRMIX warning, as it starts from neutral atoms. Every run is a single point at a structure that r²SCAN relaxed in our DFT code, in a cell that a learned potential had quenched. The O K edge is the absorption of X-rays by one O's 1s electron, in the dipole approximation, as the mean of three polarisations. The cell is made self-consistent, without spin, with a whole 1s electron or half of one taken from that O and from the cell, in the meta-GGA r²SCAN or LAK. With that density held, the empty levels are found at four special k-points. A line's energy is its level, plus the cost in total energy of the whole hole in the same functional, plus one constant for each method, which puts crystalline ZnO's highest peak at 537.6 eV, the median of seven published spectra, which span 1.1 eV. Lines are Gaussians, 1 eV wide at half height, and there are no vibrations or excitations of a second electron. Everything is for 528 to 548 eV. The edge is where the cross-section first reaches 0.25 Mb, the mean energy is weighted by it, and a peak is a maximum that stands out by 3% of the highest. An initial-state shift is the depth of r²SCAN's 1s level with no hole, less the mean in the perfect cell. The O were drawn at random. In, Ga and Zn count as bonded to O within 2.65, 2.35 and 2.5 Å, and to H within 2.45, 2.2 and 2.25, and H to O within 1.3.", "film's_making": "The film is modelled by 7 cubic, periodic and stoichiometric cells of 177 atoms, with no surface and no hydrogen of their own. A learned potential cooled each from a melt, at 30 K/ps from 1,900 to 700 K, at no pressure. Most compositions were cooled more slowly, but those like this one then tend to crystallise. 1 more of this film's cells was dropped for beginning to crystallise. r²SCAN relaxed the cells to zero pressure, though a cube keeps a shear stress of about 1 GPa, and aged them: it put a vacancy (neutral, and +2) or a proton at each O, or a hydride beside each metal atom, relaxed, undid that and relaxed again, and kept any form that was over 0.04 eV lower with no O–O or metal–metal bond. A wider search can still find lower ones. A sputtered or ALD film isn't made so, and its structure may differ.", "known_errors": "At three sites in r²SCAN with a whole hole, a 3×3×3 mesh in place of the four k-points changed the cross-section by 1% on average, and moved the edge and peaks by at most 0.1 eV, though a faint peak can come or go. No larger cell was tried, and no second code has repeated a spectrum.", "lab_check": "Six measured peaks of crystalline β-Ga₂O₃, In₂O₃ and Mg(OH)₂ were compared with our nearest ones. On the scale that we had fixed beforehand, from the highest peaks of ZnO and MgO, r²SCAN's with a whole hole were 1.0 eV off on average, or 30% of the peaks' spacing, which misses our bar of 15%. That matched different peaks of MgO, so after seeing the spectra we set the scale here on ZnO alone. On it the miss is 0.5 eV (15%) with a whole hole in either functional, which is no fresh test. Half a hole does as well on the oxides, but gives no separate first peak in the hydroxide. The heights weren't checked, and we found no measured spectrum of a film like these or of a defect.", "summary_of": "O K edges", "density_g/cm³": 6.57, "cells": 7, "the edge of an O drawn at random, in eV": {"values": 56, "mean": {"r²SCAN, whole hole": 531.51, "r²SCAN, half a hole": 531.37, "LAK, whole hole": 531.47}, "standard_deviation": {"r²SCAN, whole hole": 0.37, "r²SCAN, half a hole": 0.39, "LAK, whole hole": 0.39}, "least": {"r²SCAN, whole hole": 530.87, "r²SCAN, half a hole": 530.7, "LAK, whole hole": 530.81}, "most": {"r²SCAN, whole hole": 532.33, "r²SCAN, half a hole": 532.25, "LAK, whole hole": 532.3}, "mean_by_the_atom's_neighbours,_or_for_a_hydroxyl's_H_by_its_O's": {"In2Ga (5 values)": {"r²SCAN, whole hole": 531.58, "r²SCAN, half a hole": 531.5, "LAK, whole hole": 531.52}, "In2Zn (3 values)": {"r²SCAN, whole hole": 531.08, "r²SCAN, half a hole": 530.93, "LAK, whole hole": 530.99}, "In3 (14 values)": {"r²SCAN, whole hole": 531.18, "r²SCAN, half a hole": 531.04, "LAK, whole hole": 531.15}, "In3Ga (7 values)": {"r²SCAN, whole hole": 531.95, "r²SCAN, half a hole": 531.82, "LAK, whole hole": 531.93}, "In3Zn (6 values)": {"r²SCAN, whole hole": 531.63, "r²SCAN, half a hole": 531.49, "LAK, whole hole": 531.58}, "In4 (19 values)": {"r²SCAN, whole hole": 531.52, "r²SCAN, half a hole": 531.36, "LAK, whole hole": 531.48}}}, "the mean energy of an O drawn at random, in eV": {"values": 56, "mean": {"r²SCAN, whole hole": 538.31, "r²SCAN, half a hole": 538.45, "LAK, whole hole": 538.29}, "standard_deviation": {"r²SCAN, whole hole": 0.24, "r²SCAN, half a hole": 0.29, "LAK, whole hole": 0.25}, "least": {"r²SCAN, whole hole": 537.8, "r²SCAN, half a hole": 537.79, "LAK, whole hole": 537.77}, "most": {"r²SCAN, whole hole": 538.85, "r²SCAN, half a hole": 539.04, "LAK, whole hole": 538.86}, "mean_by_the_atom's_neighbours,_or_for_a_hydroxyl's_H_by_its_O's": {"In2Ga (5 values)": {"r²SCAN, whole hole": 538.33, "r²SCAN, half a hole": 538.52, "LAK, whole hole": 538.3}, "In2Zn (3 values)": {"r²SCAN, whole hole": 538.53, "r²SCAN, half a hole": 538.63, "LAK, whole hole": 538.48}, "In3 (14 values)": {"r²SCAN, whole hole": 538.27, "r²SCAN, half a hole": 538.36, "LAK, whole hole": 538.26}, "In3Ga (7 values)": {"r²SCAN, whole hole": 538.44, "r²SCAN, half a hole": 538.67, "LAK, whole hole": 538.44}, "In3Zn (6 values)": {"r²SCAN, whole hole": 538.29, "r²SCAN, half a hole": 538.41, "LAK, whole hole": 538.27}, "In4 (19 values)": {"r²SCAN, whole hole": 538.22, "r²SCAN, half a hole": 538.35, "LAK, whole hole": 538.22}}}, "film's_spectrum,_as_the_mean_of_56_O": {"cross-section_in_Mb_at_every_0.5_eV_from_528_eV": {"r²SCAN, whole hole": "0.00 0.00 0.00 0.00 0.01 0.05 0.12 0.27 0.48 0.72 0.89 0.92 0.84 0.71 0.64 0.64 0.65 0.67 0.68 0.69 0.71 0.70 0.67 0.63 0.59 0.54 0.49 0.45 0.41 0.38 0.35 0.34 0.33 0.32 0.32 0.32 0.32 0.33 0.34 0.35 0.35", "r²SCAN, half a hole": "0.00 0.00 0.00 0.01 0.04 0.09 0.17 0.31 0.50 0.71 0.90 0.98 0.90 0.78 0.74 0.74 0.75 0.77 0.79 0.83 0.85 0.85 0.83 0.80 0.76 0.70 0.63 0.57 0.52 0.48 0.44 0.41 0.40 0.39 0.38 0.37 0.37 0.37 0.38 0.38 0.39", "LAK, whole hole": "0.00 0.00 0.00 0.00 0.02 0.05 0.14 0.29 0.49 0.71 0.86 0.90 0.82 0.70 0.63 0.63 0.64 0.64 0.64 0.66 0.67 0.66 0.64 0.60 0.56 0.52 0.48 0.44 0.40 0.38 0.35 0.33 0.33 0.32 0.32 0.32 0.32 0.32 0.33 0.34 0.35"}, "peaks_in_eV_(and_Mb)": {"r²SCAN, whole hole": "533.4 (0.93), 538.1 (0.71)", "r²SCAN, half a hole": "533.5 (0.98), 538.2 (0.86)", "LAK, whole hole": "533.4 (0.90), 538.1 (0.67)"}, "edge_eV": {"r²SCAN, whole hole": 531.45, "r²SCAN, half a hole": 531.3, "LAK, whole hole": 531.4}, "mean_energy_eV": {"r²SCAN, whole hole": 538.31, "r²SCAN, half a hole": 538.45, "LAK, whole hole": 538.3}}}